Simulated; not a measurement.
{"formula": "NdEr3S6", "space_group": "P2_1/m", "property": "point defect", "of": {"defect": "Tb on Nd's site"}, "method": {"name": "HSE06 supercell at one k-point, with the atoms held where r²SCAN left them after a search in PBEsol, and corrected for its size, with the 4f electrons of Tb held in the core, as many as Tb³⁺ has", "program": "VASP 6.6.1, with our DFT code for the band gap and the permittivities, and pydefect 0.10.1 for the correction", "known_error": "This sort of defect wasn't checked systematically, but donors' levels deeper than 0.1 eV were 0.3 eV from measured ones on average, and anion vacancies' 0.5 eV; any level at which the 4f shell of Tb gains or loses an electron is missing, and so is any charge that needs one."}, "notes": ["Charges from +2 to −2 were calculated, in a supercell of 60 atoms whose images lie 11.0 Å apart. There, at one mean-value k-point, away from Γ, VASP relaxed 16 defect structures with PBEsol, and then, with r²SCAN, the best at each charge that the defect held. A relaxation stops, often at its first step in the second functional, once it is predicted to gain under 4 meV more in the first or 8 meV in the second, and that gain is counted. One that runs out of steps may have up to 50 meV left. The size correction (after Kumagai and Oba) uses a static permittivity of 14.3 to 16.9 by axis.", "VASP then ran HSE06 on three of the defect's structures and on the perfect cell, with the atoms held. Those are the states that were stable in r²SCAN or might become so, and the hybrid hasn't tested any other charge. The valence-band top is the perfect cell's highest level, moved by r²SCAN's step from its k-point to the true top, and the gap of 1.8 eV is HSE06's by our DFT code. The 4f electrons of Nd and Er are held in the core, so any band edge, level or trapping that they would bring is left out.", "An electron that might trap itself beside it wasn't sought. This Tb has no valence electron left to give once the defect's charge is 0, so at +2 the further holes are on the host's atoms. Only the nearest neighbours are listed, so longer bonds may be left out.", "The remaining notes are on the crystal's structure and ground state.", "Nd and Er are calculated as trivalent, with their 4f electrons held in the core, so those moments and levels are left out. Their PAW files are pslibrary's, regenerated with an added f projector that was set by agreement with VASP.", "The gap in r²SCAN is typically 20 to 30% too narrow, by our tests."], "caution": "Some of these results are doubtful; see the notes after them.", "structure": {"cell": {"a": 10.992, "b": 3.952, "c": 11.262, "beta": 108.85}, "sites": [["Nd", "2e", 0.0492, 0.25, 0.1952], ["Er", "2e", 0.1614, 0.25, 0.5868], ["Er", "2e", 0.4412, 0.25, 0.3328], ["Er", "2e", 0.6801, 0.25, 0.0019], ["S", "2e", 0.1186, 0.25, 0.9635], ["S", "2e", 0.3944, 0.25, 0.5584], ["S", "2e", 0.4777, 0.25, 0.1117], ["S", "2e", 0.7343, 0.25, 0.7719], ["S", "2e", 0.8027, 0.25, 0.2513], ["S", "2e", 0.9182, 0.25, 0.5932]], "relaxed_in": "r²SCAN", "starting_structure": "a calculated one from the Materials Project"}, "values": {"host_band_gap_eV": 1.8, "stable_charges": [2, 0], "transition_levels": [{"charges": "+2/0", "above_valence_band_eV": 0.1, "below_conduction_band_eV": 1.7}]}, "ground_state": {"method": "r²SCAN", "program": "our DFT code", "energy_above_hull_meV_per_atom": 0, "magnetic_order_without_4f_moments": "none"}, "notes_on_the_results": {"notes": ["As the Fermi level rises through the gap, the defect's charge goes from +2 to 0. (+2/0) lies 0.10 eV above the valence-band top and 1.70 eV below the conduction-band bottom. It takes more than one electron at once (negative U), and there the charge +1 lies 0.32 eV higher. No negative state was found to be stable in the gap.", "Counting from the valence-band top, the study from r²SCAN's energies, in the same gap, has (+2/0) at 0.00 eV.", "At a charge of 0, it has 8 S at 2.81 to 3.03 Å, where Nd had 8 S at 2.89 to 3.03 Å. At a charge of +2, it has 8 S at 2.71 to 3.11 Å, where Nd had 8 S at 2.89 to 3.03 Å, and lies 0.3 Å off the site, and 2 S atoms have moved 0.7 Å off their sites, and two S have formed a bond of 2.13 Å.", "The 4f electrons of Tb are held in the core, so any band edge, level or trapping that they would bring is left out. That near the valence-band top, and at so high a charge, (+2/0) may not lie in the gap at all, given the error of the correction for the cell's size."]}, "run_times": {"this_property": ["Our DFT code, r²SCAN single point (20 atoms, 24 k-points): 19 s on 4 vCPUs (Intel Xeon).", "Our DFT code, HSE06 single point (20 atoms, 48 k-points): 1.9 min on 32 vCPUs (AMD EPYC).", "Our DFT code, r²SCAN single point with band energies (20 atoms, 48 k-points, bands at 4 k-points): 24 s on 4 vCPUs (Intel Xeon).", "Our DFT code, r²SCAN DFPT Γ-point phonons, permittivity and Born charges with their ground state (20 atoms, 48 k-points, 336-point k-mesh for the field's response in a reduced basis): 34 min on 16 vCPUs (Intel Xeon).", "pydefect, finite-size charge corrections, 23 runs: 2 to 6 s each on 4 vCPUs (AMD EPYC), summing to 71 s.", "Its runs, timed or not, include those on the perfect crystal, and the semilocal search for the defect's structures."]}}